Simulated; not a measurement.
{"material": "amorphous Si₈₃N₁₇ at 2.543 g/cm³", "nominal_atomic_percent": {"N": 17.0, "Si": 83.0}, "how_its_cells_were_made": "Learned potentials (NEPs) cooled 6 melts of about 100 atoms (starting temperature 2600 to 3100 K) at 5.4 to 84 K/ps, at the stated density. Of several coolings of each, the amorphous one of lowest energy was annealed by the learned potential PET-MAD. The amorphous ones were 6 from NEP89. VASP, in r²SCAN+rVV10 without spin, then relaxed each glass's atoms at 0 K. Springs hindered gas molecules from forming while it was hot. The density is an input. So fast a quench leaves far more dangling bonds than a real film has, and the composition may really crystallise or unmix.", "cell": "Number 4 of 6. One cell's values scatter about the glass's.", "atoms_in_the_cell": {"N": 16, "Si": 81}, "structure": {"method": "A learned potential's quench, last relaxed in r²SCAN+rVV10 by our DFT code.", "cubic_cell_side_angstrom": 11.773, "positions_angstrom": {"N": [[11.16, 10.95, 3.09], [3.38, 8.62, 9.31], [10.63, 4.27, 5.69], [4.92, 11.1, 9.76], [1.0, 4.61, 2.65], [7.88, 3.11, 0.94], [9.06, 3.56, 3.43], [0.43, 1.8, 2.72], [1.31, 9.47, 4.62], [3.01, 5.87, 4.25], [10.64, 3.71, 1.11], [8.42, 2.75, 6.12], [1.58, 3.73, 5.36], [10.3, 1.4, 4.62], [5.71, 9.04, 7.9], [9.66, 1.23, 1.85]], "Si": [[3.52, 1.39, 0.99], [0.19, 0.23, 9.5], [10.77, 4.81, 9.88], [7.43, 3.46, 11.06], [7.11, 11.71, 0.72], [4.59, 6.07, 7.25], [8.14, 6.87, 9.1], [5.76, 0.85, 9.44], [8.89, 6.8, 4.68], [8.02, 5.0, 3.43], [0.64, 10.27, 11.13], [6.51, 8.69, 11.47], [1.19, 6.95, 10.77], [10.18, 9.9, 0.06], [0.03, 8.44, 5.27], [6.03, 4.28, 4.41], [6.39, 7.44, 7.51], [2.2, 4.37, 3.89], [3.48, 2.44, 3.07], [2.96, 1.34, 7.44], [0.43, 3.22, 1.71], [5.17, 2.47, 11.14], [11.44, 1.83, 7.47], [10.25, 0.36, 6.05], [4.56, 5.89, 3.4], [9.07, 3.28, 9.41], [8.07, 3.99, 7.31], [9.34, 0.35, 0.35], [7.24, 8.24, 1.84], [3.97, 5.97, 1.1], [3.84, 10.84, 1.31], [5.78, 4.11, 6.81], [8.57, 8.89, 10.29], [0.34, 6.19, 2.14], [6.21, 0.17, 6.21], [1.64, 8.8, 9.52], [10.07, 9.73, 2.45], [9.67, 2.99, 4.94], [0.76, 3.94, 8.57], [1.73, 1.07, 3.72], [7.81, 10.42, 2.62], [2.96, 9.36, 5.2], [8.22, 1.11, 6.7], [10.8, 0.86, 3.06], [10.46, 5.43, 0.64], [3.93, 6.95, 9.31], [0.44, 4.62, 6.31], [2.37, 5.3, 9.66], [9.94, 1.26, 10.09], [6.91, 9.89, 6.95], [10.61, 9.93, 6.69], [5.29, 6.79, 11.15], [8.11, 0.49, 8.93], [1.87, 2.56, 11.7], [2.98, 6.9, 5.71], [10.41, 6.65, 8.36], [10.68, 7.14, 10.68], [8.28, 6.13, 1.35], [9.61, 5.52, 6.46], [6.19, 11.58, 3.99], [0.87, 6.89, 6.81], [1.71, 1.96, 9.4], [1.08, 10.58, 3.32], [5.38, 10.61, 11.39], [1.46, 2.03, 5.85], [10.67, 7.63, 3.45], [7.28, 5.71, 10.98], [6.51, 2.09, 1.33], [4.38, 9.86, 8.62], [4.49, 10.05, 3.45], [5.65, 7.99, 3.53], [2.89, 10.8, 7.11], [0.75, 10.28, 7.96], [7.15, 8.18, 5.35], [1.84, 9.74, 1.28], [5.71, 2.12, 3.49], [2.06, 7.39, 1.12], [9.3, 2.92, 1.83], [8.8, 10.1, 8.27], [3.48, 4.18, 11.38], [5.15, 1.88, 7.39]]}}, "density": {"method": "It's an input.", "g_per_cm3": 2.54}, "pressure": {"method": "The static pressure at that density, in r²SCAN+rVV10 by our DFT code.", "known_error": "It was within 1.5 GPa of VASP's in 19 films. It depends on the quench, and isn't a prediction of a deposited film's stress.", "gpa": 2.4}, "thermal_conductivity": {"method": "Calculated by the harmonic theory of Allen and Feldman, in r²SCAN+rVV10 without spin, by our plane-wave PAW DFT code. That relaxed the cell's atoms again at its volume, to 0.003 eV/Å, and found its force constants by perturbation theory, at 500 eV and the k-point (¼, ¼, ¼). They were interpolated to 4×4×4 wavevectors. The long-ranged forces of the Born charges are left out in this cell, where the filled and empty levels at that k-point, which may be a defect's, lie within 0.5 eV, and the levels there are smeared by 0.05 eV. A mode's diffusivity sums its couplings to the others by the heat flux, and we gave that sum's delta function a Gaussian's standard deviation of 1.3 meV, which is four spacings of the lower half of the modes. The modes have Bose–Einstein statistics, and the structure is frozen at every temperature. Anharmonicity, the long free paths of sound waves, any electrons' heat and a film's interfaces are left out.", "known_error": "It failed its check, and can read far too low. For 17 films of silicon nitride, silicon and carbon at room temperature, it gave a median 0.7 of the measured value, and 0.4 to 1.0 for eight in ten. It told them apart no better than one constant does. Hydrogenated silicon came out at a third of the measured value, and a bulk diamond-like carbon at under a tenth. Three carbon films read 0.8 to 1.5 at room temperature, and 0.4 to 0.9 at 100 K.", "cautions": ["Some of these results are doubtful; see the notes after them."], "at_300_k_w_per_m_k": 0.789, "along_x_y_and_z_at_300_k_w_per_m_k": [0.738, 0.831, 0.798], "by_temperature_w_per_m_k": {"100 K": 0.439, "150 K": 0.599, "200 K": 0.695, "250 K": 0.753, "300 K": 0.789, "400 K": 0.83, "500 K": 0.851, "600 K": 0.863}, "notes_on_the_results": {"cautions": ["In this cell, halving or doubling the Gaussian changes the value at 100 K by 12%."]}}, "run_times": ["r²SCAN+rVV10 relaxation, perturbation theory and Allen–Feldman sums in our DFT code (97 atoms): 628 s on 16 vCPUs (AMD EPYC)."]}